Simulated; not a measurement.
{"molecule": "Hf(OMe)4(py)", "what": "How tetramethoxo(pyridine)hafnium ionises, takes up an electron and breaks into ions, in the gas", "formula": "C9H17HfNO4", "ligands": {"OMe": "methoxo", "py": "pyridine"}, "about": "Each species is calculated as one molecule in vacuum, in its lowest form found. Molecules are chosen to fill series, and some have never been made.", "series": ["The ions of Hf(py)X4, in the gas", "The ions of Hf(OMe)4L (L neutral), in the gas", "Ions by the loss of X from Hf(py)X4, in the gas", "Ions by the loss of OMe from Hf(OMe)4L (L neutral), in the gas", "Ions by the loss of py from Hf(py)X4, in the gas", "Ions by the loss of L from Hf(OMe)4L (L neutral), in the gas"], "method": {"program": "PySCF 2.15.1, with density fitting. Our own code converges most of its orbitals, by direct minimisation, moves the atoms, and does some of its sums in a faster order.", "structures": "Relaxed in ωB97X-D3(BJ) and def2-TZVP (def2-SVP on C and H past 12 atoms), with core potentials beyond Kr, and with diffuse s and p functions for an anion. Differences of its forces gave the harmonic vibrations. Hirshfeld's charges and spins rest on spherical, spin-restricted Hartree–Fock atoms in their ground configurations, with fractional fillings.", "search": "A neutral's shapes, conformers and spins were searched with the learned potential OrbMol-v2, and then with DFT. Each ion was relaxed in its likely spins, first in def2-SVP, from the neutral's structure, from forms that the potential proposed and, with up to 8 atoms, from stretched and bent ones. It's the lowest form that any start reached, even if its bonds changed. Other isomers weren't searched for, and may lie lower.", "energies": "Differences of single points on those structures, with all electrons and scalar relativity (X2C), in x2c-TZVPPall with diffuse s, p and d functions (on H, x2c-TZVPall with a diffuse s). Each electronic state is the lowest found in ωB97X-D3(BJ), and the other methods start from it. Open shells are unrestricted, and so is a singlet where that was found to lower it. The main method is ωB97M-V, whose VV10 term is added after convergence, and B2GP-PLYP is a double hybrid. Each species has the spin that is lowest in ωB97M-V, unless all three other functionals put another lower. PBE0, and r²SCAN more so, tend to spread a hole or an extra electron too widely, which makes such ions too stable. An anion counts only if it holds its electron, in ωB97M-V and at its own structure, since the energy of one that doesn't depends on the basis.", "shared_terms": "Every method's value includes the same spin–orbit shift, from two-component X2C with Boettger's screening, in a split-valence basis, with 30% exact and 70% non-collinear Slater exchange, whose spin part is scaled where a transition metal's spin would otherwise change. In tests that scaling itself lowered a state by up to 0.14 eV (2% of an ionisation energy), and which states had it isn't recorded. The shift can also miss much of a degenerate level's lowering, which matters most in small radicals of heavy metals. Adiabatic values and thresholds are for 0 K, with the same unscaled zero-point energies. Vertical ones have none. An affinity is positive where the anion lies below the neutral.", "neutrals_whose_search_was_refined_in_PBE0-D3(BJ)_in_dft": ["Hf(OMe)4(py)", "OCH3", "Hf(OMe)4", "pyridine"]}, "checks_against_measurements": ["On 24 measured vertical ionisation energies of transition metals' compounds (d⁰ and d¹⁰ halides and oxides, metallocenes and two carbonyls), ωB97M-V is off by a mean of 0.22 eV (2.3%), which passes the limit of 5% that was set beforehand, as do its trends. It had no case like this one, so this counts as unchecked.", "On 23 measured adiabatic ionisation energies of transition metals' compounds (small oxides, carbonyls, Cp compounds and three monofluorides), ωB97M-V is off by a mean of 0.22 eV (2.9%), which passes the limit of 5% that was set beforehand, as do its trends. It had no case like this one, so this counts as unchecked.", "On 36 measured adiabatic electron affinities of transition metals' compounds (mostly oxides and carbonyls, with only two halides), ωB97M-V is off by a mean of 0.20 eV (9.8%), which passes the limit of 12% that was set beforehand, as do its trends. It had no case like this one, so this counts as unchecked.", "On 14 measured vertical detachment energies (two thirds of them of metal halides' closed-shell anions), ωB97M-V is off by a mean of 0.13 eV (2.7%), but that is too few to judge. It gave no value for 1 more. Its mean signed error is -2.0%, and its largest is 0.22 eV. Its differences between related molecules are 17% off, and 5 of the 5 that are clearly not zero have the right sign. The other methods' mean errors are PBE0-D3(BJ) 11.1% on 14, r²SCAN-D4 15.0% on 14, B2GP-PLYP-D3(BJ) 5.4% on 14, CCSD(T) 1.2% on 14.", "On 16 measured thresholds of dissociative ionisation (of halomethanes, three hydrides and three carbonyls), ωB97M-V is off by a mean of 0.25 eV (2.1%), which passes the limit of 3% that was set beforehand, as do its trends. It had no case like this one, so this counts as unchecked.", "Vertical affinities and the other thresholds have no check of their own."], "check_of_the_search": "120 of these molecules, of up to 25 atoms, were drawn at random and calculated again from other starts, with twice the search. Of 63 main-group ones, 59 kept their ionisation energies and adiabatic affinity within 0.05 eV (about 0.5% of an ionisation energy), and in 1 a value changed by over 0.2 eV or only one search found the ion. Of 57 with a transition metal, 54 kept their ionisation energies and adiabatic affinity within 0.05 eV (about 0.5% of an ionisation energy), and in none a value changed by over 0.2 eV or only one search found the ion.", "check_in_a_second_code": "Psi4 1.11 repeated ωB97M-V's single points for 56 small molecules drawn at random, from its own first guess and with no search for the electronic state. Of 99 adiabatic ionisation energies and affinities, 88 agree within 0.02 eV (about 0.2% of an ionisation energy, or 1% of an affinity), and 9 differ by over 0.1 eV. In 8 of those Psi4's total energies are the higher, as they would be if it stopped in a higher state. The median difference is 0.3 meV. ", "ionisation": {"vertical_ionisation_energy": {"eV": {"ωB97M-V": 9.11, "PBE0-D3(BJ)": 8.48, "r²SCAN-D4": 8.0, "B2GP-PLYP-D3(BJ)": 8.93}, "agreement": "They agree on its sign, and span 1.11 eV (12% of ωB97M-V's).", "of_which_eV": {"spin–orbit": 0.0}}, "adiabatic_ionisation_energy": {"eV": {"ωB97M-V": 7.92, "PBE0-D3(BJ)": 7.74, "r²SCAN-D4": 7.64, "B2GP-PLYP-D3(BJ)": 7.94}, "agreement": "They agree on its sign, and span 0.30 eV (4% of ωB97M-V's).", "of_which_eV": {"zero-point": -0.04, "spin–orbit": 0.0}}, "the_ion's_relaxation_from_the_neutral's_structure_in_ωB97M-V_eV": -1.16, "the_orbital_that_is_emptied_in_ωB97M-V": {"percent_on": {"O 2p": 79, "H 1s": 13, "C 2p": 5}, "rms_radius_Å": 2.4, "without_that_electron_it_is_a": "doublet"}}, "attachment": {"adiabatic_electron_affinity": {"eV": {"ωB97M-V": 0.49, "PBE0-D3(BJ)": 0.56, "r²SCAN-D4": 0.62, "B2GP-PLYP-D3(BJ)": 0.37}, "agreement": "They agree on its sign, and span 0.25 eV (51% of ωB97M-V's).", "of_which_eV": {"zero-point": 0.15, "spin–orbit": -0.02}}, "anion's_vertical_detachment_energy": {"eV": {"ωB97M-V": 1.02, "PBE0-D3(BJ)": 1.1, "r²SCAN-D4": 1.1, "B2GP-PLYP-D3(BJ)": 0.88}, "agreement": "They agree on its sign, and span 0.22 eV (22% of ωB97M-V's).", "of_which_eV": {"spin–orbit": 0.0}}, "the_extra_electron's_orbital_in_the_relaxed_anion_in_ωB97M-V": {"percent_on": {"C 2p": 71, "N 2p": 22}, "rms_radius_Å": 2.1, "without_that_electron_it_is_a": "singlet"}, "notes": ["At the neutral's structure, Hf(OMe)4(py)⁻ isn't bound in these calculations, so no vertical affinity is given.", "With its dipole of 4.1 D in ωB97M-V, the neutral may hold an electron very weakly at its own structure, farther out than these bases reach."]}, "breaking": {"a_threshold_is": "The least energy that an electron has to bring, for two parts at rest in their lowest forms. An ion can appear later than that, since no barrier or rate of breaking is calculated, and attachment happens only at the molecule's resonances, which aren't calculated either. A negative threshold means that the step gives out energy. To break a bond into neutrals or an ion pair, an electron usually has to excite the molecule first, which can take several eV more than the energy given. Only the breaks that are listed were calculated, and another, such as one within a ligand or the loss of H2 or HX, may need less.", "breaks": [{"parts": [{"species": "Hf(OMe)3(py)", "name": "trimethoxo(pyridine)hafnium", "spins": {"Hf(OMe)3(py)": "doublet", "Hf(OMe)3(py)⁺": "singlet", "Hf(OMe)3(py)⁻": "singlet"}, "in_ωB97M-V_eV": {"adiabatic ionisation energy": 4.51, "adiabatic electron affinity, to Hf(OMe)3(py)⁻ (rearranged)": 0.89}, "notes": ["Hf(OMe)3(py)⁻ has 1 new Hf–C contact at a bonding distance (2.23 Å).", "In the search's def2-SVP, the lowest form with the neutral's bonds is a triplet 1.1 eV higher, which may not be a minimum."]}, {"species": "OCH3", "name": "methoxy radical", "spins": {"OCH3": "doublet", "OCH3⁺": "singlet", "OCH3⁻": "singlet"}, "in_ωB97M-V_eV": {"adiabatic ionisation energy, to OCH3⁺ (rearranged)": 7.17, "adiabatic electron affinity": 1.46}, "notes": ["OCH3⁺ has 1 stretched or broken C–H bond (1.89 Å) and 1 new O–H contact at a bonding distance (0.98 Å).", "In the search's def2-SVP, the lowest form with the neutral's bonds is a triplet 3.5 eV higher, which may not be a minimum."]}], "thresholds": [{"bond dissociation energy at 0 K": "Hf(OMe)4(py) → Hf(OMe)3(py) + OCH3", "eV": {"ωB97M-V": 4.35, "PBE0-D3(BJ)": 4.03, "r²SCAN-D4": 4.03, "B2GP-PLYP-D3(BJ)": 4.5}, "agreement": "They agree on its sign, and span 0.47 eV (11% of ωB97M-V's).", "of_which_eV": {"zero-point": -0.22, "spin–orbit": -0.02}}, {"dissociative ionisation": "e⁻ + Hf(OMe)4(py) → Hf(OMe)3(py)⁺ + OCH3 + 2 e⁻", "eV": {"ωB97M-V": 8.85, "PBE0-D3(BJ)": 8.64, "r²SCAN-D4": 8.68, "B2GP-PLYP-D3(BJ)": 8.85}, "agreement": "They agree on its sign, and span 0.21 eV (2% of ωB97M-V's).", "of_which_eV": {"zero-point": -0.09, "spin–orbit": -0.01}, "dissociation_energy_of_Hf(OMe)4(py)⁺_into_these_in_ωB97M-V_eV": 0.93}, {"dissociative ionisation": "e⁻ + Hf(OMe)4(py) → Hf(OMe)3(py) + OCH3⁺ (rearranged) + 2 e⁻", "eV": {"ωB97M-V": 11.52, "PBE0-D3(BJ)": 11.4, "r²SCAN-D4": 11.47, "B2GP-PLYP-D3(BJ)": 11.68}, "agreement": "They agree on its sign, and span 0.28 eV (2% of ωB97M-V's).", "of_which_eV": {"zero-point": -0.11, "spin–orbit": -0.02}, "dissociation_energy_of_Hf(OMe)4(py)⁺_into_these_in_ωB97M-V_eV": 3.6}, {"dissociative attachment": "e⁻ + Hf(OMe)4(py) → Hf(OMe)3(py)⁻ (rearranged) + OCH3", "eV": {"ωB97M-V": 3.46, "PBE0-D3(BJ)": 3.26, "r²SCAN-D4": 3.28, "B2GP-PLYP-D3(BJ)": 3.62}, "agreement": "They agree on its sign, and span 0.36 eV (10% of ωB97M-V's).", "of_which_eV": {"zero-point": -0.29, "spin–orbit": 0.01}, "dissociation_energy_of_Hf(OMe)4(py)⁻_into_these_in_ωB97M-V_eV": 3.95}, {"dissociative attachment": "e⁻ + Hf(OMe)4(py) → Hf(OMe)3(py) + OCH3⁻", "eV": {"ωB97M-V": 2.89, "PBE0-D3(BJ)": 2.66, "r²SCAN-D4": 2.64, "B2GP-PLYP-D3(BJ)": 3.01}, "agreement": "They agree on its sign, and span 0.37 eV (13% of ωB97M-V's).", "of_which_eV": {"zero-point": -0.25, "spin–orbit": -0.02}, "dissociation_energy_of_Hf(OMe)4(py)⁻_into_these_in_ωB97M-V_eV": 3.37}, {"ion pair": "e⁻ + Hf(OMe)4(py) → Hf(OMe)3(py)⁺ + OCH3⁻ + e⁻", "eV": {"ωB97M-V": 7.39, "PBE0-D3(BJ)": 7.26, "r²SCAN-D4": 7.29, "B2GP-PLYP-D3(BJ)": 7.35}, "agreement": "They agree on its sign, and span 0.13 eV (2% of ωB97M-V's).", "of_which_eV": {"zero-point": -0.12, "spin–orbit": -0.01}}]}, {"parts": [{"species": "Hf(OMe)4", "name": "tetramethoxohafnium", "spins": {"Hf(OMe)4": "singlet", "Hf(OMe)4⁺": "doublet", "Hf(OMe)4⁻": "doublet"}, "in_ωB97M-V_eV": {"adiabatic ionisation energy": 9.12, "adiabatic electron affinity": -0.78}}, {"species": "pyridine", "name": "pyridine", "spins": {"pyridine": "singlet", "pyridine⁺": "doublet"}, "in_ωB97M-V_eV": {"adiabatic ionisation energy": 9.12}, "notes": ["No form of pyridine⁻ was found that holds its electron and lies less than 1 eV above pyridine, in ωB97X-D3(BJ) and without zero-point energy."]}], "thresholds": [{"bond dissociation energy at 0 K": "Hf(OMe)4(py) → Hf(OMe)4 + pyridine", "eV": {"ωB97M-V": 0.67, "PBE0-D3(BJ)": 0.62, "r²SCAN-D4": 0.67, "B2GP-PLYP-D3(BJ)": 0.72}, "agreement": "They agree on its sign, and span 0.10 eV (15% of ωB97M-V's).", "of_which_eV": {"zero-point": -0.05, "spin–orbit": -0.02}}, {"dissociative ionisation": "e⁻ + Hf(OMe)4(py) → Hf(OMe)4⁺ + pyridine + 2 e⁻", "eV": {"ωB97M-V": 9.8, "PBE0-D3(BJ)": 9.56, "r²SCAN-D4": 9.42, "B2GP-PLYP-D3(BJ)": 9.89}, "agreement": "They agree on its sign, and span 0.47 eV (5% of ωB97M-V's).", "of_which_eV": {"zero-point": -0.1, "spin–orbit": 0.0}, "dissociation_energy_of_Hf(OMe)4(py)⁺_into_these_in_ωB97M-V_eV": 1.88}, {"dissociative ionisation": "e⁻ + Hf(OMe)4(py) → Hf(OMe)4 + pyridine⁺ + 2 e⁻", "eV": {"ωB97M-V": 9.79, "PBE0-D3(BJ)": 9.56, "r²SCAN-D4": 9.49, "B2GP-PLYP-D3(BJ)": 9.85}, "agreement": "They agree on its sign, and span 0.36 eV (4% of ωB97M-V's).", "of_which_eV": {"zero-point": -0.11, "spin–orbit": -0.02}, "dissociation_energy_of_Hf(OMe)4(py)⁺_into_these_in_ωB97M-V_eV": 1.87}, {"dissociative attachment": "e⁻ + Hf(OMe)4(py) → Hf(OMe)4⁻ + pyridine", "eV": {"ωB97M-V": 1.45, "PBE0-D3(BJ)": 1.32, "r²SCAN-D4": 1.28, "B2GP-PLYP-D3(BJ)": 1.54}, "agreement": "They agree on its sign, and span 0.26 eV (18% of ωB97M-V's).", "of_which_eV": {"zero-point": -0.12, "spin–orbit": 0.05}, "dissociation_energy_of_Hf(OMe)4(py)⁻_into_these_in_ωB97M-V_eV": 1.94}, {"ion pair": "e⁻ + Hf(OMe)4(py) → Hf(OMe)4⁻ + pyridine⁺ + e⁻", "eV": {"ωB97M-V": 10.57, "PBE0-D3(BJ)": 10.27, "r²SCAN-D4": 10.1, "B2GP-PLYP-D3(BJ)": 10.67}, "agreement": "They agree on its sign, and span 0.57 eV (5% of ωB97M-V's).", "of_which_eV": {"zero-point": -0.18, "spin–orbit": 0.05}}]}], "notes": ["In ωB97M-V the lowest dissociative ionisation here is e⁻ + Hf(OMe)4(py) → Hf(OMe)3(py)⁺ + OCH3 + 2 e⁻, at 8.85 eV. It's the lowest in the other methods too.", "In ωB97M-V the lowest dissociative attachment here is e⁻ + Hf(OMe)4(py) → Hf(OMe)4⁻ + pyridine, at 1.45 eV. It's the lowest in the other methods too."]}, "structures": [{"species": "Hf(OMe)4(py)", "spin": "singlet", "in_ωB97X-D3(BJ)": {"parts": [{"part": "Hf", "count": 1, "Hirshfeld_charge_e": 0.78}, {"part": "OMe", "count": 2, "distances_Å": {"Hf–O": 1.985}, "Hirshfeld_charge_e": -0.26}, {"part": "OMe", "count": 1, "distances_Å": {"Hf–O": 1.96}, "Hirshfeld_charge_e": -0.26}, {"part": "OMe", "count": 1, "distances_Å": {"Hf–O": 1.941}, "Hirshfeld_charge_e": -0.23}, {"part": "py", "count": 1, "distances_Å": {"Hf–N": 2.435}, "Hirshfeld_charge_e": 0.23}], "angles_degrees": {"N–Hf–O": [80, 81, 177], "O–Hf–O": [98, 102, 116, 120]}, "zero_point_energy_eV": 7.011, "atoms_Å": "Hf 0.000 0.000 0.000; C -0.401 -1.988 -2.419; O -0.599 -1.532 -1.110; H 0.241 -1.300 -3.001; H -1.366 -2.082 -2.952; H 0.080 -2.984 -2.420; C -2.494 1.727 1.228; O -1.385 1.289 0.514; H -2.842 0.962 1.950; H -3.338 1.956 0.551; H -2.262 2.645 1.798; C 1.499 1.854 -2.305; O 0.974 0.969 -1.371; H 1.469 1.421 -3.323; H 2.553 2.097 -2.074; H 0.928 2.801 -2.322; C 2.865 0.026 1.326; O 1.493 -0.248 1.286; H 3.112 0.672 2.190; H 3.449 -0.908 1.429; H 3.209 0.541 0.409; C -0.806 -1.189 2.988; C -1.545 -1.777 4.012; C -2.672 -2.527 3.678; C -3.015 -2.663 2.333; C -2.219 -2.041 1.375; N -1.143 -1.317 1.700; H 0.095 -0.601 3.179; H -1.234 -1.648 5.051; H -3.274 -3.003 4.457; H -3.886 -3.246 2.024; H -2.422 -2.120 0.304"}}, {"species": "Hf(OMe)4(py)⁺", "spin": "doublet", "⟨S²⟩_in_ωB97M-V": 0.75, "starts_relaxed": {"by the learned potential": 39, "by DFT": 3}, "in_ωB97X-D3(BJ)": {"parts": [{"part": "Hf", "count": 1, "Hirshfeld_charge_e": 0.82, "Hirshfeld_spin": 0.01}, {"part": "OMe", "count": 2, "distances_Å": {"Hf–O": 1.924}, "Hirshfeld_charge_e": -0.16, "Hirshfeld_spin": 0.04}, {"part": "OMe", "count": 1, "distances_Å": {"Hf–O": 1.915}, "Hirshfeld_charge_e": -0.17, "Hirshfeld_spin": 0.0}, {"part": "OMe", "count": 1, "distances_Å": {"Hf–O": 2.292}, "Hirshfeld_charge_e": 0.27, "Hirshfeld_spin": 0.95}, {"part": "py", "count": 1, "distances_Å": {"Hf–N": 2.293}, "Hirshfeld_charge_e": 0.4, "Hirshfeld_spin": 0.0}], "angles_degrees": {"N–Hf–O": [92, 93, 94, 175], "O–Hf–O": [83, 88, 90, 117, 118, 125]}, "zero_point_energy_eV": 6.976, "atoms_Å": "Hf 0.000 0.000 0.000; C -0.594 -2.066 -2.534; O -0.446 -1.191 -1.443; H 0.357 -2.162 -3.083; H -1.369 -1.693 -3.224; H -0.891 -3.067 -2.179; C -1.996 2.585 0.582; O -1.153 1.505 0.265; H -2.673 2.310 1.408; H -2.609 2.865 -0.291; H -1.401 3.459 0.894; C 0.677 2.199 -2.391; O 1.117 1.129 -1.652; H 0.618 1.859 -3.449; H 1.491 2.955 -2.409; H -0.278 2.620 -2.044; C 2.938 -0.073 1.535; O 1.645 -0.044 0.981; H 3.107 0.817 2.162; H 3.064 -0.975 2.158; H 3.697 -0.094 0.736; C -0.661 -1.350 2.821; C -1.330 -2.083 3.792; C -2.468 -2.803 3.424; C -2.894 -2.764 2.095; C -2.170 -2.006 1.185; N -1.076 -1.311 1.542; H 0.238 -0.773 3.052; H -0.961 -2.088 4.819; H -3.015 -3.391 4.165; H -3.776 -3.316 1.764; H -2.456 -1.946 0.132"}}, {"species": "Hf(OMe)4(py)⁻", "spin": "doublet", "⟨S²⟩_in_ωB97M-V": 0.77, "starts_relaxed": {"by the learned potential": 39, "by DFT": 3}, "in_ωB97X-D3(BJ)": {"parts": [{"part": "Hf", "count": 1, "Hirshfeld_charge_e": 0.82, "Hirshfeld_spin": 0.04}, {"part": "OMe", "count": 3, "distances_Å": {"Hf–O": 2.0}, "Hirshfeld_charge_e": -0.32, "Hirshfeld_spin": 0.0}, {"part": "OMe", "count": 1, "distances_Å": {"Hf–O": 2.019}, "Hirshfeld_charge_e": -0.34, "Hirshfeld_spin": 0.0}, {"part": "py", "count": 1, "distances_Å": {"Hf–N": 2.239}, "Hirshfeld_charge_e": -0.54, "Hirshfeld_spin": 0.95}], "angles_degrees": {"N–Hf–O": [88, 89, 177], "O–Hf–O": [89, 92, 119, 122]}, "zero_point_energy_eV": 6.866, "atoms_Å": "Hf 0.000 0.000 0.000; C -0.287 -1.705 -2.635; O -0.500 -1.448 -1.286; H 0.338 -0.922 -3.109; H -1.247 -1.754 -3.191; H 0.223 -2.679 -2.782; C -2.341 1.910 0.997; O -1.227 1.558 0.236; H -2.654 1.099 1.681; H -3.205 2.153 0.345; H -2.132 2.809 1.612; C 0.966 2.257 -2.062; O 0.999 1.031 -1.420; H 0.825 2.142 -3.158; H 1.914 2.820 -1.918; H 0.140 2.893 -1.684; C 2.936 0.316 1.104; O 1.623 -0.135 1.161; H 3.158 1.012 1.939; H 3.653 -0.527 1.184; H 3.147 0.849 0.155; C -0.935 -0.832 2.935; C -1.809 -1.188 3.931; C -3.038 -1.846 3.623; C -3.260 -2.129 2.241; C -2.347 -1.747 1.291; N -1.172 -1.064 1.584; H 0.015 -0.340 3.159; H -1.538 -0.963 4.968; H -3.751 -2.139 4.398; H -4.159 -2.663 1.915; H -2.498 -1.968 0.231"}}], "run_times": ["ωB97X-D3(BJ) relaxations of a neutral species, with its vibrations, and its single points in four functionals and with spin–orbit coupling, and its ions at that structure, its Hartree–Fock orbitals and its dipole in small fields, in PySCF (32 atoms): 4,897 s on 32 vCPUs (AMD EPYC).", "search over the ions' shapes, conformers and spins, with the learned potential OrbMol-v2, 5 runs (5 to 32 atoms): 30 to 310 s each on 4 vCPUs (AMD EPYC).", "ωB97X-D3(BJ) relaxations of a cation, with its vibrations, and its single points in four functionals and with spin–orbit coupling, in PySCF (32 atoms): 3,333 s on 32 vCPUs (Intel Xeon).", "ωB97X-D3(BJ) relaxations of an anion, with its vibrations, and its single points in four functionals and with spin–orbit coupling, in PySCF (32 atoms): 3,523 s on 32 vCPUs (AMD EPYC).", "search over shapes, conformers and spins, with the learned potential OrbMol-v2 (27 atoms): 101 s on 4 vCPUs (AMD EPYC).", "ωB97X-D3(BJ) relaxations of a neutral species, with its vibrations, and its single points in four functionals and with spin–orbit coupling, and its ions at that structure, its Hartree–Fock orbitals and its dipole in small fields, in PySCF, 2 runs (21 to 27 atoms): 1,127 to 3,516 s each on 16 vCPUs (AMD EPYC).", "ωB97X-D3(BJ) relaxations of a cation, with its vibrations, and its single points in four functionals and with spin–orbit coupling, in PySCF, 2 runs (21 to 27 atoms): 1,721 to 2,013 s each on 16 vCPUs (AMD EPYC).", "ωB97X-D3(BJ) relaxations of an anion, with its vibrations, and its single points in four functionals and with spin–orbit coupling, in PySCF, 2 runs (21 to 27 atoms): 2,236 to 3,254 s each on 16 vCPUs (AMD EPYC, Intel Xeon).", "ωB97X-D3(BJ) relaxations of a neutral species, with its vibrations, and its single points in four functionals and with spin–orbit coupling, and its ions at that structure, its Hartree–Fock orbitals and its dipole in small fields, in PySCF, 2 runs (5 to 11 atoms): 64 to 590 s each on 4 vCPUs (AMD EPYC).", "ωB97X-D3(BJ) relaxations of a cation, with its vibrations, and its single points in four functionals and with spin–orbit coupling, in PySCF, 2 runs (5 to 11 atoms): 71 to 1,861 s each on 4 vCPUs (AMD EPYC, Intel Xeon).", "ωB97X-D3(BJ) relaxations of an anion, with its vibrations, and its single points in four functionals and with spin–orbit coupling, in PySCF (5 atoms): 70 s on 4 vCPUs (AMD EPYC).", "ωB97X-D3(BJ) relaxations of an anion, in PySCF (11 atoms): 216 s on 4 vCPUs (AMD EPYC)."]}